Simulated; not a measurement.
{"formula": "NiIr2Pd", "space_group": "R-3m", "property": "magnetic ground state among collinear orders", "method": {"name": "r²SCAN", "program": "dft", "known_error": "On metals of V to Ni other than oxides and halides in our tests, it told rightly whether a magnet has a net moment or is an antiferromagnet in 82 of 96, made strong magnets' net moments 14% too large on average, and gave moments to 13 of 22 that have no magnetic order. Its competing phases and elements may have used any of our builds. Put on one zero, their energies agreed within 0.13 meV per atom in nine of ten, but about one magnetic run in fifty ended in another state."}, "notes": ["The moments are spins alone, and a site's is that within a sphere whose radius is about 0.4 of its atom's shortest bond.", "The values with spin–orbit coupling rest on a further run, with no atom moved and the spins started along c. All the others leave it out.", "The polarisation is averaged over about 0.1 eV.", "Moments that are too large can reverse the polarisation's sign, as they do in iron.", "In our tests r²SCAN made most magnetic metals' net moments too large, a few by over half. A weak moment can be several times too large, and even a large one may not be real."], "caution": "Some of these results are doubtful; see the notes after them.", "structure": {"cell": {"a": 2.697, "c": 25.849}, "sites": [["Ni", "3a", 0, 0, 0], ["Ir", "6c", 0, 0, 0.2554], ["Pd", "3b", 0, 0, 0.5]], "relaxed_in": "r²SCAN", "starting_structure": "a calculated one from the Alexandria database"}, "values": {"magnetic_order": "ferromagnetic", "kind_of_order_is_decided_in_this_method": true, "net_moment_μB_per_formula_unit": 0.6, "magnetisation_T": 0.13, "site_moments_μB": {"Ni": 0.59, "Ir": 0.05, "Pd": -0.07}, "spin_polarisation_at_fermi_level_percent": 17, "with_spin_orbit": {"sizes_of_spin_moments_μB": {"Ni": 0.57}, "net_spin_moment_μB_per_formula_unit": 0.62}, "without_it_on_the_same_k_points": {"sizes_of_spin_moments_μB": {"Ni": 0.6}, "net_spin_moment_μB_per_formula_unit": 0.64}, "list_of_orders": [{"order": "parallel spins", "energy_meV_per_magnetic_atom": 0}, {"order": "spins opposed in 2/3 of the Ni–Ni pairs at 2.69 Å and 1/3 at 8.77 Å", "energy_meV_per_magnetic_atom": 6.9}, {"order": "spins opposed in none of the Ni–Ni pairs at 2.69 Å and all at 8.77 Å", "energy_meV_per_magnetic_atom": 7.9}, {"order": "spins opposed in 1/3 of the Ni–Ni pairs at 2.69 Å and 5/6 at 8.77 Å", "energy_meV_per_magnetic_atom": 7.9}]}, "ground_state": {"method": "r²SCAN", "program": "dft", "energy_above_hull_meV_per_atom": 80}, "notes_on_the_results": {"notes": ["By their coarse meshes of k-points, the list's energies can be several meV off.", "This is the lowest state found from eight collinear starts. The list's distances and energies, per Ni, are from rougher runs with fewer k-points, on the structure relaxed from parallel spins. With the two compared states relaxed and with the full k-points, the best other state (spins opposed in none of the pairs at 2.69 Å and all at 8.77 Å) lies 6.7 meV per Ni higher. The list leaves out further states, from +8.1 up."]}}